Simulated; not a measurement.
{"formula": "MgAl2Si2", "space_group": "P-3m1", "property": "vacancy", "of": {"defect": "Si vacancy", "charge": 0}, "method": {"name": "r²SCAN supercell, relaxed in a fixed cell", "program": "dft", "known_error": "In 25 pure metals the vacancy's energy was 0.3 eV from the measured one on average and up to 1.1 eV off; no alloy or metallic compound was checked, and of magnetic compounds only two oxides, whose O vacancies were 0.3 and 0.9 eV too high."}, "notes": ["It is in a supercell of 50 atoms that repeats every 9.7 Å.", "Its cell was run without spin, so no moment was looked for."], "caution": "Some of these results are doubtful; see the notes after them.", "structure": {"cell": {"a": 4.065, "c": 6.668}, "sites": [["Mg", "1a", 0, 0, 0], ["Al", "2d", "1/3", "2/3", 0.3661], ["Si", "2d", "1/3", "2/3", 0.7543]], "relaxed_in": "r²SCAN", "starting_structure": "a calculated one from the Materials Project"}, "values": {"formation_energy_with_its_atom_put_in_its_element_eV": 1.62, "the_same_with_no_atom_moved_eV": 1.81, "element_as": "Si (space group Fd-3m)", "change_of_net_moment_muB": null}, "ground_state": {"method": "r²SCAN", "program": "dft", "energy_above_hull_meV_per_atom": 38, "magnetic_order": "none"}, "notes_on_the_results": {"notes": ["Relaxing moves the nearest atoms: 4 Al by 0.06 to 0.18 Å inwards; 3 Mg by 0.06 Å outwards on average.", "A learned potential (PET-OMat) gave DFT its first guess, and found no other low minimum by pushing the atoms around this vacancy.", "The crystal lies above a mixture that has elemental Si, so Si's chemical potential in it may be above the element's, which would raise the energy by as much."]}, "run_times": {"this_property": ["The learned potential PET-OMat, relaxations of a supercell with a vacancy (49 atoms, 1 defect position): 23 s on 16 vCPUs (AMD EPYC).", "r²SCAN relaxation in a fixed cell, 2 runs (3×3×3 k-mesh, 4 steps): 47 s (49 atoms) and 61 s (50 atoms) on 16 vCPUs (Intel Xeon).", "r²SCAN single point, 3 runs: from 24 s (5 atoms, 1,800 k-points) to 3.8 min (49 atoms, 180 k-points) on 16 vCPUs (Intel Xeon), summing to 4.7 min.", "r²SCAN single point (5 atoms, 270 k-points): 12 s on 4 vCPUs (Intel Xeon).", "Together these used 1.8 vCPU-hours.", "Its runs, timed or not, include those on the perfect crystal, but not any shared ones behind its element's energy."]}}